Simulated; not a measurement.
{"formula": "C22H29BO4", "space_group": "P1", "property": "spin–orbit splittings at the band edges", "method": {"name": "r²SCAN with spin–orbit coupling", "program": "dft", "known_error": "In our tests on 11 semiconductors with no atom heavier than tellurium, r²SCAN's split-off energies were typically 5% under the measured ones (in Carrier and Wei, arXiv:cond-mat/0403409), while its gaps are usually too narrow, and its spin splittings have had only one test against measurement (Sakano et al., arXiv:1205.3005)."}, "notes": ["The bands, and so the gap, were made self-consistent with spin–orbit coupling, with no atom moved.", "Coordinates of k are in the reciprocal axes of the conventional cell.", "The remaining notes are on the crystal's structure and ground state.", "In a crystal of molecules, the gap in r²SCAN+rVV10 was typically 35 to 45% narrower than by G₀W₀ in our tests."], "values": {"r²SCAN_gap_without_the_coupling_eV": 3.37, "r²SCAN_gap_with_the_coupling_eV": 3.37, "valence_top_at": "near k = (0.5, 0.25, 0.42)", "conduction_bottom_at": "zone-boundary point k = (0.5, 0.5, 0)", "valence_spin_splitting_meV": 0, "valence_spin_splitting_coefficient_α_eV_Å": "under 0.05", "conduction_spin_splitting_meV": 0, "conduction_spin_splitting_coefficient_α_eV_Å": "under 0.05"}, "structure": {"cell": {"a": 6.132, "b": 9.086, "c": 10.064, "alpha": 69.05, "beta": 74.21, "gamma": 71.61}, "sites": [["C", "1a", 0, 0, 0], ["C", "1a", -0.0023, 0.2144, 0.3097], ["C", "1a", 0.0307, 0.7682, 0.2227], ["C", "1a", 0.0537, 0.5297, 0.4541], ["C", "1a", 0.1047, 0.0906, 0.8713], ["C", "1a", 0.1165, 0.103, 0.4424], ["C", "1a", 0.1351, 0.865, 0.0911], ["C", "1a", 0.161, 0.6343, 0.3105], ["C", "1a", 0.1696, 0.2361, 0.1671], ["C", "1a", 0.1672, 0.6384, 0.8822], ["C", "1a", 0.197, 0.4945, 0.5706], ["C", "1a", 0.3237, 0.968, 0.4116], ["C", "1a", 0.3498, 0.0514, 0.8287], ["C", "1a", 0.383, 0.8245, 0.0473], ["C", "1a", 0.4059, 0.5273, 0.8574], ["C", "1a", 0.4067, 0.593, 0.2636], ["C", "1a", 0.4863, 0.9212, 0.915], ["C", "1a", 0.5139, 0.6854, 0.1374], ["C", "1a", 0.686, 0.5169, 0.6416], ["C", "1a", 0.7892, 0.1669, 0.2995], ["C", "1a", 0.8006, 0.6172, 0.5018], ["C", "1a", 0.9449, 0.0346, 0.5741], ["H", "1a", -0.0016, 0.1908, 0.8008], ["H", "1a", 0.0339, 0.9767, 0.6667], ["H", "1a", 0.0562, 0.6417, 0.8123], ["H", "1a", 0.0838, 0.5962, 0.9948], ["H", "1a", 0.0791, 0.3274, 0.082], ["H", "1a", 0.1142, 0.4285, 0.6763], ["H", "1a", 0.1818, 0.7613, 0.8618], ["H", "1a", 0.2125, 0.6081, 0.5776], ["H", "1a", 0.2378, 0.1236, 0.1373], ["H", "1a", 0.2682, 0.8851, 0.3784], ["H", "1a", 0.3154, 0.2771, 0.1727], ["H", "1a", 0.3721, 0.4194, 0.5481], ["H", "1a", 0.4003, 0.4104, 0.8532], ["H", "1a", 0.3964, 0.8992, 0.51], ["H", "1a", 0.4288, 0.124, 0.7265], ["H", "1a", 0.4597, 0.0146, 0.3264], ["H", "1a", 0.5052, 0.5062, 0.9406], ["H", "1a", 0.5146, 0.487, 0.3282], ["H", "1a", 0.6749, 0.89, 0.8821], ["H", "1a", 0.6501, 0.173, 0.393], ["H", "1a", 0.7025, 0.6511, 0.1058], ["H", "1a", 0.6926, 0.6398, 0.4224], ["H", "1a", 0.7202, 0.2483, 0.2023], ["H", "1a", 0.7914, 0.7352, 0.5114], ["H", "1a", 0.7963, 0.1307, 0.5992], ["H", "1a", 0.8111, 0.0298, 0.0324], ["H", "1a", 0.8424, 0.0435, 0.2913], ["H", "1a", 0.842, 0.8032, 0.2516], ["H", "1a", 0.8821, 0.9438, 0.5572], ["B", "1a", 0.0532, 0.368, 0.4274], ["O", "1a", 0.1959, 0.2184, 0.478], ["O", "1a", 0.5337, 0.6091, 0.7205], ["O", "1a", 0.7239, 0.3699, 0.6767], ["O", "1a", 0.9168, 0.3714, 0.3381]], "relaxed_in": "r²SCAN+rVV10", "starting_structure": "a measured one from the Crystallography Open Database"}, "ground_state": {"method": "r²SCAN+rVV10", "program": "dft", "energy_above_hull_meV_per_atom": 133, "magnetic_order": "none"}, "notes_on_the_results": {"notes": ["Without the coupling, neither edge is a threefold level that lies clear of the other bands, so no split-off energy is given.", "Spins at the valence edge: the band's two branches lie within 1 meV of each other. Near the zone-boundary point k = (0.5, 0.5, 0.5) they have no splitting that is linear in k, or one with a coefficient under 0.05 eV Å.", "Spins at the conduction edge: the band's two branches lie within 1 meV of each other. Near the zone-boundary point k = (0.5, 0.5, 0) they have no splitting that is linear in k, or one with a coefficient under 0.05 eV Å."]}, "run_times": {"this_property": ["r²SCAN single point, 2 runs (56 atoms): 15 s (24 k-points) and 35 s (90 k-points) on 16 vCPUs (Intel Xeon).", "r²SCAN single point with band energies, 3 runs (56 atoms, 24 k-points): from 25 s (bands at 30 k-points) to 72 s (bands at 111 k-points) on 16 vCPUs (Intel Xeon), summing to 2.3 min.", "r²SCAN+SOC single point with band energies (56 atoms, 24 k-points, with a search for the band edges over many further k-points): 1.7 min on 16 vCPUs (Intel Xeon).", "Together these used 78 vCPU-minutes."]}}